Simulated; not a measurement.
{"formula": "C10H14MgN4O8", "space_group": "P-1", "property": "Bader charges", "method": {"name": "r²SCAN+rVV10, with Bader's analysis of the density", "program": "our DFT code", "known_error": "In our tests on over 100 crystals, our DFT code's and VASP's mean charges of an element differed by 0.01 e in the median, and by about 0.3 e at most, in perchlorates, where our DFT code's match a calculation with all the electrons."}, "notes": ["Sites are numbered by element in the order of the structure's list, and are given only where an element's atoms differ by 0.05 e or more.", "A Bader charge is not an oxidation state: in a salt it's usually smaller, and in an alloy it also counts how the atoms share the space.", "Our own script averages the atoms' charges, and gives any maximum of the density on a bond between two like atoms of a non-metal or metalloid to those atoms.", "The remaining notes are on the crystal's structure and ground state.", "In a crystal of molecules, the gap in r²SCAN+rVV10 was typically 35 to 45% narrower than by G₀W₀ in our tests."], "values": {"mean_charges_e": {"Mg": 1.76, "C": 0.57, "O": -1.29, "N": -0.74, "H": 0.42}, "charges_of_unlike_sites_e": {"C1": 1.8, "C2": 0.53, "C3": -0.01, "C4": 0.53, "C5": -0.01, "O1": -1.32, "O2": -1.31, "O3": -1.28, "O4": -1.25, "N1": -0.79, "N2": -0.7, "H1": 0.15, "H2": 0.15, "H3": 0.64, "H4": 0.62, "H5": 0.63, "H6": 0.11, "H7": 0.62}, "mean_basin_volumes_Å3": {"Mg": 4.7, "C": 9.0, "O": 17.3, "N": 12.7, "H": 3.5}}, "structure": {"cell": {"a": 5.192, "b": 7.121, "c": 9.524, "alpha": 80.86, "beta": 90.61, "gamma": 73.73}, "sites": [["Mg", "1a", 0, 0, 0], ["C", "2i", 0.1103, 0.1699, 0.7231], ["C", "2i", 0.1605, 0.6906, 0.2543], ["C", "2i", 0.2868, 0.5185, 0.3494], ["C", "2i", 0.3601, 0.5237, 0.809], ["C", "2i", 0.4662, 0.5934, 0.6843], ["O", "2i", 0.1726, 0.1898, 0.086], ["O", "2i", 0.2091, 0.0265, 0.8216], ["O", "2i", 0.2172, 0.2102, 0.609], ["O", "2i", 0.2616, 0.0314, 0.3656], ["N", "2i", 0.2711, 0.7462, 0.135], ["N", "2i", 0.4893, 0.3576, 0.8963], ["H", "2i", 0.1668, 0.603, 0.843], ["H", "2i", 0.1929, 0.4743, 0.4451], ["H", "2i", 0.2334, 0.143, 0.1871], ["H", "2i", 0.2296, 0.0982, 0.448], ["H", "2i", 0.3114, 0.2381, 0.0348], ["H", "2i", 0.3554, 0.731, 0.6173], ["H", "2i", 0.4498, 0.9492, 0.3771]], "relaxed_in": "r²SCAN+rVV10", "starting_structure": "a measured one from the Crystallography Open Database"}, "ground_state": {"method": "r²SCAN+rVV10", "program": "our DFT code", "energy_above_hull_meV_per_atom": 213, "magnetic_order": "none"}, "notes_on_the_results": {"notes": ["The remaining notes are on the crystal's structure and ground state.", "Its volume ends 7% smaller than in the measured structure from which it began. The calculation leaves out thermal and zero-point expansion."]}, "run_times": {"this_property": ["Our DFT code, r²SCAN+rVV10 single point with Bader charges (37 atoms, 120 k-points): 22 s on 16 vCPUs (AMD EPYC)."]}}